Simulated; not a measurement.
{"material": "amorphous Ge₃₀Se₃₆Te₃₄", "family": "selector and phase-change alloys", "design": {"base": "Ge", "second": "Se", "second_percent": 36, "third": "Te", "third_percent": 34, "fourth": null, "fourth_percent": 0}, "nominal_atomic_percent": {"Ge": 30.0, "Se": 36.0, "Te": 34.0}, "method": "One cell of this glass, which learned potentials quenched from the melt and DFT then relaxed. One cell's values scatter about the glass's. The melts were cooled under a load, which was chosen to bring six trial glasses near their measured densities. So fast a quench leaves more disorder than a real glass has, and the composition may really crystallise or unmix. VASP then calculated the cells in r²SCAN+rVV10 at one k-point, without spin. A cell counts as relaxed if no force is over 0.15 eV/Å. A learned potential proposes how the ions follow a strain or a field, and directions in which it slides are pinned. That can leave one cell's modulus a fifth too high. The moduli are Voigt's averages, an upper bound. Neighbours are counted within 0.4 Å of the sum of their covalent radii but not across four-membered rings, and their means are over the atoms. The mean bond length averages each kind of bond's median. The formation energy is from the elements' crystals and molecules, whose runs had their own cutoff and k-meshes, with no correction. The electrons' responses are plain r²SCAN's. The spectrum is of independent electrons on a finer mesh, with the empty bands raised by HSE06's shift. Tauc's line is fitted where α is 100,000 to 400,000 per cm. The index is at 1550 nm, from that spectrum alone. The index leaves out the defects' absorption, below the Tauc gap or under 0.25 eV in r²SCAN. A nearly gapless cell's index can be a fifth from the others'.", "check_against_measurements": {"summary": "Against measurements on chalcogenide films and glasses, this method's mean error, and its root-mean-square error in a change, were: density 3% low and 4% (32 cases, and 1 with no value); Young's modulus 14% low and 20% (32 cases); index 7% high and 11% (18 cases); dielectric constant κ 4% high and 24% (8 cases, and 2 with no value); Tauc gap 22% low and 29% (27 cases). Over amorphous materials of all sorts, they were 1% high and 2% for 50 bond lengths, and 1% high and 13% for 53 coordination numbers. Between like materials the Tauc gap did no better than predicting no change. There were too few cases to judge dielectric constant κ. No formation energy or thermal conductivity was compared.", "properties": {"density": {"bar": "met", "least_change_taken_as_resolved": "10%"}, "Young's modulus": {"bar": "missed, with an error in a change of 20%, against a bar of 13% and 44% for predicting no change", "least_change_taken_as_resolved": "22%"}, "refractive index": {"bar": "missed, with an error in a change of 11%, against a bar of 3.5% and 22% for predicting no change", "least_change_taken_as_resolved": "13%"}, "mean bond length": {"bar": "missed, with an error in a change of 2.7% among films, against a bar of 2% and 22% for predicting no change", "least_change_taken_as_resolved": "4%"}, "mean coordination number": {"bar": "missed, with an error in a change of 13% (15% among films), against a bar of 10% and 69% for predicting no change", "least_change_taken_as_resolved": "17%"}}, "failed": {"Tauc gap, between like materials": "an error in a change of 29%, against a bar of 9% and 24% for predicting no change"}}, "atoms_in_the_cell": {"Ge": 30, "Se": 36, "Te": 34}, "density_g_per_cm3": 4.683, "youngs_modulus_gpa": 14.052, "mean_coordination": 2.62, "mean_bond_length_angstrom": 2.509, "formation_energy_ev_per_atom": -0.076, "bulk_modulus_gpa": 12.508, "shear_modulus_gpa": 5.352, "failures": [], "structure_from_the_learned_potential": {"cubic_cell_side_angstrom": 14.819, "positions_angstrom": {"Ge": [[10.133, 12.393, 9.171], [5.566, 12.75, 1.259], [14.746, 2.33, 3.581], [3.198, 9.822, 5.255], [3.085, 2.727, 11.418], [2.85, 4.032, 5.54], [11.371, 5.003, 10.266], [8.634, 6.961, 14.549], [9.013, 4.354, 4.19], [2.561, 6.481, 13.051], [12.781, 12.103, 5.093], [11.845, 8.574, 10.258], [7.101, 1.195, 1.404], [7.104, 10.103, 1.814], [3.954, 11.85, 10.838], [13.908, 7.817, 14.705], [1.708, 7.059, 3.82], [7.913, 0.527, 8.516], [3.01, 7.103, 7.479], [8.941, 4.35, 1.663], [4.947, 8.283, 10.742], [8.493, 7.115, 10.285], [5.732, 2.608, 3.945], [9.457, 8.24, 4.211], [0.121, 3.32, 12.331], [13.2, 2.605, 10.695], [0.867, 4.531, 0.872], [11.33, 1.252, 4.332], [5.668, 1.84, 10.113], [11.843, 9.369, 6.653]], "Se": [[4.671, 8.256, 6.266], [7.35, 12.27, 2.782], [6.686, 14.326, 14.625], [12.643, 7.719, 8.16], [3.399, 1.511, 9.426], [12.585, 11.447, 7.498], [3.009, 5.015, 0.03], [1.258, 8.325, 13.659], [6.989, 2.727, 8.37], [5.803, 10.392, 11.376], [2.548, 9.106, 3.048], [3.823, 1.906, 5.168], [6.395, 7.236, 9.153], [5.161, 10.533, 0.502], [12.153, 6.73, 11.709], [5.286, 2.769, 1.586], [13.11, 4.134, 8.878], [13.873, 4.338, 14.161], [10.38, 6.15, 4.904], [3.626, 4.816, 7.668], [1.669, 1.637, 12.97], [1.549, 2.522, 1.897], [1.877, 10.985, 11.507], [3.468, 5.482, 3.742], [8.186, 6.044, 12.356], [4.659, 11.599, 4.847], [12.941, 9.226, 4.52], [9.56, 5.538, 8.863], [9.505, 9.416, 6.313], [7.824, 11.887, 8.264], [7.29, 0.8, 3.76], [5.304, 3.171, 12.053], [4.859, 6.936, 12.72], [6.877, 14.702, 10.614], [11.087, 3.106, 11.678], [9.544, 9.252, 10.248]], "Te": [[13.315, 14.238, 12.573], [9.035, 9.584, 0.108], [2.208, 12.267, 13.9], [9.791, 2.555, 5.928], [6.762, 5.485, 0.801], [14.656, 14.573, 3.858], [4.212, 13.744, 12.56], [13.25, 10.601, 11.034], [4.351, 12.361, 8.328], [14.212, 10.404, 0.631], [11.135, 9.341, 2.51], [2.673, 13.202, 4.416], [14.463, 6.345, 2.362], [12.966, 0.137, 6.071], [10.783, 5.825, 0.657], [6.619, 4.795, 5.041], [6.926, 8.28, 3.635], [0.317, 3.624, 5.788], [7.264, 13.7, 6.604], [10.473, 0.245, 8.759], [3.28, 13.939, 1.645], [1.814, 12.982, 7.513], [13.892, 0.229, 9.983], [1.693, 4.989, 10.949], [10.119, 12.36, 4.78], [10.464, 14.192, 2.785], [2.548, 8.418, 9.716], [10.595, 14.523, 12.804], [0.683, 7.287, 6.223], [9.263, 2.14, 0.403], [1.034, 10.346, 6.688], [12.146, 10.714, 13.572], [12.4, 2.998, 2.736], [9.484, 12.225, 11.909]]}}, "structure_relaxed_by_dft": {"cubic_cell_side_angstrom": 14.916, "positions_angstrom": {"Ge": [[10.047, 12.395, 9.14], [5.664, 12.963, 1.358], [0.011, 2.3, 3.788], [3.222, 9.866, 5.275], [3.027, 2.699, 11.341], [2.969, 4.027, 5.668], [11.369, 5.034, 10.394], [8.753, 7.094, 14.678], [9.159, 4.477, 4.251], [2.505, 6.364, 13.073], [13.039, 11.897, 4.905], [11.844, 8.585, 10.233], [7.269, 1.248, 1.499], [7.111, 10.268, 1.904], [3.906, 11.868, 10.958], [14.052, 7.841, 14.699], [1.756, 7.016, 3.868], [7.873, 0.443, 8.439], [3.058, 7.155, 7.515], [9.084, 4.436, 1.713], [4.9, 8.25, 10.815], [8.492, 7.175, 10.361], [5.923, 2.699, 4.069], [9.515, 8.381, 4.226], [0.045, 3.173, 12.435], [13.213, 2.587, 10.766], [0.85, 4.476, 0.89], [11.455, 1.312, 4.458], [5.604, 1.81, 9.976], [11.884, 9.454, 6.692]], "Se": [[4.71, 8.314, 6.302], [7.518, 12.426, 2.801], [6.708, 14.544, 14.773], [12.627, 7.707, 8.153], [3.304, 1.477, 9.347], [12.811, 11.498, 7.403], [2.972, 4.908, 14.885], [1.285, 8.278, 13.622], [6.924, 2.643, 8.207], [5.68, 10.333, 11.604], [2.596, 9.058, 3.078], [4.021, 1.943, 5.27], [6.404, 7.281, 9.217], [5.186, 10.744, 0.584], [12.086, 6.812, 11.804], [5.495, 2.881, 1.702], [13.139, 4.21, 9.018], [13.934, 4.206, 14.299], [10.538, 6.31, 4.868], [3.8, 4.903, 7.747], [1.711, 1.549, 12.949], [1.589, 2.55, 2.044], [1.773, 11.304, 11.72], [3.516, 5.44, 3.811], [8.078, 6.262, 12.51], [4.718, 11.627, 4.847], [12.939, 9.227, 4.545], [9.512, 5.488, 9.021], [9.533, 9.564, 6.322], [7.595, 11.952, 8.43], [7.522, 0.926, 3.875], [5.257, 3.208, 11.879], [4.8, 6.774, 12.711], [6.81, 14.794, 10.563], [11.11, 3.107, 11.784], [9.559, 9.286, 10.149]], "Te": [[13.383, 14.447, 12.683], [9.109, 9.747, 0.219], [2.389, 12.516, 14.11], [9.904, 2.676, 6.021], [6.897, 5.562, 0.819], [14.771, 14.633, 4.034], [4.38, 13.84, 12.56], [13.275, 10.607, 10.962], [4.368, 12.374, 8.469], [14.262, 10.441, 0.369], [11.087, 9.462, 2.393], [2.814, 13.342, 4.562], [14.619, 6.377, 2.328], [13.077, 0.212, 6.196], [10.914, 5.921, 0.624], [6.766, 4.932, 5.128], [6.977, 8.372, 3.661], [0.506, 3.452, 6.086], [7.21, 13.665, 6.597], [10.401, 0.217, 8.846], [3.436, 14.205, 1.751], [1.83, 13.03, 7.516], [13.869, 0.203, 10.044], [1.517, 4.896, 10.988], [10.389, 12.494, 4.796], [10.629, 14.374, 2.834], [2.53, 8.429, 9.745], [10.642, 14.68, 12.869], [0.73, 7.279, 6.274], [9.432, 2.215, 0.473], [1.049, 10.406, 6.693], [12.129, 10.821, 13.455], [12.611, 3.132, 3.0], [9.529, 12.373, 11.925]]}}, "run_times": ["melt and quench on a learned NEP in LAMMPS, and an anneal on PET-MAD-S 1.6, 6 runs (100 atoms): 626 to 1,385 s each on 4 vCPUs (AMD EPYC, Intel Xeon).", "r²SCAN+rVV10 relaxation in VASP, 6 runs (100 atoms): 542 to 1,729 s each on 16 vCPUs (AMD EPYC, Intel Xeon).", "r²SCAN response to a field in VASP, 3 runs (100 atoms): 1,876 to 3,770 s each on 16 vCPUs (AMD EPYC, Intel Xeon).", "r²SCAN+rVV10 force constants in VASP, 3 runs (100 atoms): 477 to 847 s each on 16 vCPUs (AMD EPYC, Intel Xeon).", "r²SCAN+rVV10 elastic constants in VASP, 6 runs (100 atoms): 662 to 1,584 s each on 16 vCPUs (AMD EPYC, Intel Xeon).", "HSE06 levels in VASP, 4 runs (100 atoms): 168 to 260 s each on 16 vCPUs (Intel Xeon).", "r²SCAN optical spectrum in VASP, 4 runs (100 atoms): 506 to 596 s each on 16 vCPUs (AMD EPYC, Intel Xeon).", "r²SCAN response to a field in VASP, with no result: 194 s on 16 vCPUs (AMD EPYC)."]}